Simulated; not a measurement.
{"formula": "Mn3Pt5", "space_group": "Cmmm", "property": "phonon-limited electrical resistivity", "method": {"name": "Harmonic phonons and their coupling to each spin's electrons by linear response in PBEsol, without spin–orbit coupling, and then the Boltzmann equation with the spins held in the ground state's order, whose result our own script scales to the converged plasma energies", "program": "dft", "known_error": "It leaves out magnons and disorder of the spins, and in our tests it gave 0.24 to 0.79 times the measured resistivities of seven magnets that are ordered at 300 K, and Fe's current a polarisation of 21%, against 77% measured in a film (arXiv:2412.20531)."}, "notes": ["Its metals are perfectly ordered here, and a real alloy of them may not be. The resistivity is the ordered model's. Scattering by disorder is left out, and can far outweigh the phonons', so the disordered alloy's may be many times higher.", "The mesh of phonons stands for a supercell 12 Å wide.", "The resistivity that is given without an axis is the inverse of the conductivity's mean over directions, any mean free path is a mean too, and each plasma energy a root mean square.", "The current is shared between the spins by Ziman's formula, as if only phonons scattered, and no collision flipped a spin.", "Magnons and disorder of the spins are left out. They add to the resistivity and mix the two spins' currents, the more so the nearer the ordering temperature is, which isn't calculated here. Spin–orbit coupling, which mixes the spins, is left out too, and may matter with Pt.", "A magnet's phonons are interpolated plainly, with no correction from the mesh for the Fermi surface, which can put λ a fifth or more off.", "These numbers are for spins that are held in order, which can itself make directions differ. If the real crystal orders only below 300 K, or not at all, then at 300 K its current isn't polarised, and any disordered moments may scatter more than the phonons do.", "It's in PBEsol since we don't run r²SCAN's linear response on magnets.", "The remaining notes are on the crystal's structure and ground state.", "r²SCAN can give a metal moments that are too large, or that the real one lacks, and can choose the wrong order.", "r²SCAN's large moments on Mn made several metals' volumes over 5% too large in our tests."], "caution": "Some of these results are doubtful; see the notes after them.", "structure": {"cell": {"a": 7.647, "b": 7.881, "c": 3.942}, "sites": [["Mn", "2a", 0, 0, 0], ["Mn", "4j", 0, 0.2608, 0.5], ["Pt", "2b", 0.5, 0, 0], ["Pt", "4e", 0.25, 0.25, 0], ["Pt", "4h", 0.2366, 0, 0.5]], "relaxed_in": "r²SCAN", "starting_structure": "a calculated one from the Open Quantum Materials Database"}, "values": {"resistivity_300K_microohm_cm": 11, "resistivity_by_axis_300K_microohm_cm": {"a": 12, "b": 9.1, "c": 12}, "current_weighted_mean_free_path_300K_nm": 17, "currents_spin_polarisation_towards_the_majority_percent": 49, "largest_size_of_that_polarisation_along_any_direction_percent": 51, "carriers_by_spin": {"majority": {"plasma_energy_eV": 3.4, "states_at_fermi_level_per_eV_per_atom": 0.2, "electron_phonon_coupling_lambda": 0.15, "transport_electron_phonon_coupling": 0.15}, "minority": {"plasma_energy_eV": 2.6, "states_at_fermi_level_per_eV_per_atom": 0.26, "electron_phonon_coupling_lambda": 0.22, "transport_electron_phonon_coupling": 0.24}}}, "ground_state": {"method": "r²SCAN", "program": "dft", "energy_above_hull_meV_per_atom": 0, "magnetic_order": "ferrimagnetic"}, "notes_on_the_results": {"notes": ["The values aren't for the structure given, but for the one to which it relaxes again in PBEsol, where its volume is 4.0% smaller. The moments within its atoms' spheres are 11% below the ground state's, and its net moment is 4.34 μB per formula unit, against the ground state's 4.33.", "Any mean free path isn't scaled to the converged plasma energies, and its convergence wasn't checked. With an eighth of the points on the mesh for the Fermi surface, the resistivity differs by up to 4%. For any spin that carries much of the current, the full mesh's density of states is within 3% of the converged one. The phonons' own mesh wasn't refined. The phonons were calculated directly at none of the wavevectors that would double the primitive cell, so an instability there could be missed."]}, "run_times": {"this_property": ["PBEsol single point, 2 runs (8 atoms, spin-polarised): 12 s (72 k-points) and 53 s (800 k-points) on 4 vCPUs (Intel Xeon).", "PBEsol relaxation (8 atoms, 300 k-points, spin-polarised, 7 steps): 15 s on 16 vCPUs (Intel Xeon).", "PBEsol DFPT electron–phonon coupling with its ground state and Boltzmann resistivity (8 atoms, 9×9×9 k-mesh, 3×3×3 q-mesh, 22×22×22 fine k- and q-mesh, spin-polarised): 2.0 h on 60 vCPUs (Intel Xeon).", "Together these used 122 vCPU-hours."]}}